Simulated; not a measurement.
{"formula": "Sr2NiN2", "space_group": "I4/mmm", "property": "effective masses", "method": {"name": "r²SCAN without spin–orbit coupling or phonons, as the bare bands' conductivity masses, averaged over each edge's carriers at 300 K", "program": "Our DFT code and BoltzTraP2 26.3.1", "known_error": "We have no test on magnets or on bands as narrow as its electrons' and holes', whose masses depend strongly on the functional, and whose real carriers often hop as small polarons."}, "notes": ["A carrier's mass is the harmonic mean over directions.", "The distance to the next band is the least at one k-point, among the states within 0.1 eV of the edge.", "The masses are averaged over magnetic domains.", "The moments are held in their order, which a real crystal may have lost at 300 K. Another order, even of nearly the same energy, can halve or double a heavy mass.", "The remaining notes are on the crystal's structure and ground state.", "r²SCAN can choose the wrong magnetic order, or give one to a crystal that really has none."], "caution": "Some of these results are doubtful; see the notes after them.", "values": {"electron_mass_mₑ": 5.2, "electron_masses_by_direction_mₑ": {"in the ab plane": 6.3, "along c": 3.8}, "electron_density_of_states_mass_mₑ": 8.7, "effective_density_of_conduction_states_at_300_K_per_cm3": 6.4e+20, "distance_to_the_next_conduction_band_of_its_spin_eV": 0.16, "hole_mass_mₑ": 5.8, "hole_masses_by_direction_mₑ": {"in the ab plane": 4.3, "along c": 19}, "hole_density_of_states_mass_mₑ": 7.7, "effective_density_of_valence_states_at_300_K_per_cm3": 5.3e+20, "distance_to_the_next_valence_band_of_its_spin_eV": 0.17}, "structure": {"cell": {"a": 3.819, "c": 12.442}, "sites": [["Sr", "4e", 0, 0, 0.3515], ["Ni", "2a", 0, 0, 0], ["N", "4e", 0, 0, 0.14]], "relaxed_in": "r²SCAN", "starting_structure": "a calculated one from the Materials Project"}, "ground_state": {"method": "r²SCAN", "program": "our DFT code", "energy_above_hull_meV_per_atom": 0, "magnetic_order": "antiferromagnetic", "kind_of_order_is_decided_in_this_method": false}, "repeats": [{"of": "a calculation of effective masses", "report": ["Carrier masses, on the structure that our DFT code relaxed, by BoltzTraP2 on VASP's bands in r²SCAN without spin–orbit coupling, whose gap is 1.22 eV. They are averaged over the carriers in all of a band edge's valleys at 300 K, with one relaxation time, and over magnetic domains.", "Electrons: 6.31 mₑ in the ab plane and 3.78 along c, with a harmonic mean of 5.16. Their density-of-states mass, with all bands and valleys, is 8.74 mₑ. At the edge's own wavevector, the next band of its spin lies 0.38 eV higher. Among the states within 0.1 eV of the edge, that vertical distance falls to about 0.16 eV.", "Holes: 4.25 mₑ in the ab plane and 19.0 along c, with a harmonic mean of 5.74. Their density-of-states mass, with all bands and valleys, is 7.61 mₑ. At the edge's own wavevector, the next band of its spin lies 0.29 eV lower. Among the states within 0.1 eV of the edge, that vertical distance falls to about 0.17 eV.", "The magnetic cell is twice as large as the crystal's primitive cell. That folds the bands, so the next band can be the same one, brought from another wavevector.", "Each run chooses its own uniform k-mesh, which here has 288 points, so part of any difference from another run may be the mesh's."], "run_times": {"this_calculation": ["BoltzTraP2, band interpolation and Boltzmann transport (10 atoms, 10 bands, 603 irreducible k-points): 10 s on 4 vCPUs (Intel Xeon)."]}}], "notes_on_the_results": {"notes": ["The gap of these bands, 1.21 eV, is well under HSE06's, 2.55, but HSE06 can overstate the gaps of such compounds, so either may be the nearer.", "The magnetic cell is twice as large as the crystal's primitive cell. That folds the bands, so the next band can be the same one, brought from another wavevector.", "The remaining notes are on the crystal's structure and ground state.", "The magnetic order is undecided, since the states that were compared may fill their orbitals differently.", "In its magnetic order, a distortion strains the crystal by up to 0.3%, which is averaged out in the structure that is given.", "Without a U, the gap in r²SCAN of a compound with moments on an open d shell can be several times too narrow."]}, "run_times": {"this_property": ["Our DFT code, r²SCAN single point with band energies, 5 runs (10 atoms, 225 k-points, spin-polarised): from 10 s (bands at 86 k-points) to 27 s (bands at 320 k-points) on 16 vCPUs (AMD EPYC), summing to 91 s.", "BoltzTraP2, band interpolation and Boltzmann transport (10 atoms, 10 bands, 608 irreducible k-points): 10 s on 4 vCPUs (Intel Xeon).", "Together these used 25 vCPU-minutes."]}}